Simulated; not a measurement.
{"formula": "K2U3O8(IO3)4", "space_group": "P-1", "property": "elastic stiffness", "method": {"name": "r²SCAN, from the stresses under strains of about 1% with the atoms relaxed, at 0 K", "program": "dft", "known_error": "In our tests of r²SCAN on semiconductors and insulators without moments, the bulk modulus was typically 6% from the measured one (167 crystals), and the shear modulus 4%, mostly too high (57)."}, "notes": ["The constants are the independent ones, in Voigt's notation, with x along a and y in the plane of a and b.", "The first three moduli are a polycrystal's, as Hill's means of Reuss's and Voigt's bounds, and they give the sound speeds and the Debye temperature. The hydrostatic bulk modulus is a single crystal's, in the limit of zero pressure. The minimum conductivity is Cahill's estimate of what vibrations alone would carry in the same solid fully disordered, at high temperature, and isn't the crystal's.", "An elastically stable crystal can still have unstable vibrations.", "The values leave out spin–orbit coupling.", "The remaining notes are on the crystal's structure and ground state.", "Where empty 5f levels set the gap, that in r²SCAN can be far narrower than a hybrid functional's, and we haven't tested it against measurement.", "With spin–orbit coupling a gap in r²SCAN is usually too narrow, so it needn't be nearer the real one than the gap without."], "structure": {"cell": {"a": 7.058, "b": 7.879, "c": 9.078, "alpha": 92.89, "beta": 105.37, "gamma": 91.31}, "sites": [["K", "2i", 0.25, 0.603, 0.8376], ["U", "1a", 0, 0, 0], ["U", "2i", 0.4503, 0.0843, 0.8074], ["I", "2i", 0.123, 0.797, 0.3786], ["I", "2i", 0.2923, 0.3471, 0.4357], ["O", "2i", 0.0432, 0.2832, 0.4405], ["O", "2i", 0.0472, 0.2149, 0.0816], ["O", "2i", 0.0855, 0.5919, 0.2798], ["O", "2i", 0.1077, 0.1052, 0.7099], ["O", "2i", 0.2267, 0.9044, 0.2361], ["O", "2i", 0.3088, 0.9858, 0.9856], ["O", "2i", 0.347, 0.5283, 0.5719], ["O", "2i", 0.4269, 0.1878, 0.558], ["O", "2i", 0.4282, 0.8692, 0.7246], ["O", "2i", 0.4697, 0.302, 0.8857]], "relaxed_in": "r²SCAN", "starting_structure": "a measured one from the Crystallography Open Database"}, "values": {"bulk_modulus_GPa": 25.9, "shear_modulus_GPa": 18.1, "young_modulus_GPa": 44.0, "poisson_ratio": 0.22, "elastically_stable": true, "elastic_constants_GPa": {"C11": 95.8, "C12": 11.1, "C13": 16.2, "C22": 34.6, "C23": 14.5, "C33": 41.6, "C44": 19.6, "C55": 20.6, "C66": 16.6, "C14": -5.7, "C15": -6.5, "C16": 5.1, "C24": -2.3, "C25": 6.5, "C26": -4.5, "C34": -4.6, "C35": -1.7, "C36": 0.4, "C45": -0.7, "C46": 0.9, "C56": -4.8}, "density_g_per_cm3": 5.54, "hydrostatic_bulk_modulus_GPa": 23.4, "bulk_modulus_bounds_GPa": [23.4, 28.4], "shear_modulus_bounds_GPa": [16.1, 20.0], "universal_anisotropy_index": 1.4, "bulk_over_shear_modulus": 1.44, "young_moduli_along_x_y_z_GPa": [83.5, 25.8, 32.9], "linear_compressibilities_along_x_y_z_per_TPa": [5.42, 22.4, 14.8], "longitudinal_sound_speed_km_per_s": 3.0, "transverse_sound_speed_km_per_s": 1.81, "mean_sound_speed_km_per_s": 2.0, "debye_temperature_K": 232, "minimum_lattice_thermal_conductivity_W_per_m_K": 0.56}, "ground_state": {"method": "r²SCAN", "program": "dft", "energy_above_hull_meV_per_atom": 0, "magnetic_order": "none"}, "run_times": {"this_property": ["r²SCAN relaxation in a fixed cell for the elastic constants, 13 runs (29 atoms, 48 k-points): from 46 s to 83 s (both of those: 8 steps) on 16 vCPUs (AMD EPYC), summing to 14 min."]}}